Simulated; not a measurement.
{"formula": "Ca5Ge2Si", "space_group": "I4/mcm", "property": "plasma frequency and Fermi velocity", "method": {"name": "r²SCAN", "program": "The DFT code and BoltzTraP2 26.3.1", "known_error": "In our tests on 28 metals, its plasma frequencies missed the measured ones by 13% in the median and were mostly too high, most of all in the magnets Fe and FeSn, at 1.7 and 2.6 times the measured."}, "notes": ["BoltzTraP2 interpolated the bands from 330 irreducible k-points. The sums over the Fermi surface are at 300 K, without spin–orbit coupling. The plasma frequency is Drude's, unscreened. All electrons are taken to have one mean free path λ, which isn't calculated. Correlations that make electrons heavier are left out."], "caution": "Some of these results are doubtful; see the notes after them.", "structure": {"cell": {"a": 7.688, "c": 14.752}, "sites": [["Ca", "4c", 0, 0, 0], ["Ca", "16l", 0.1797, 0.6797, 0.1394], ["Ge", "8h", 0.3827, 0.8827, 0], ["Si", "4a", 0, 0, 0.25]], "relaxed_in": "r²SCAN", "starting_structure": "a calculated one from the Alexandria database"}, "values": {"plasma_frequency_eV": 0.78, "rms_fermi_velocity_1e5_m_per_s": 1.83, "resistivity_times_mean_free_path_1e-16_ohm_m2": 180, "lowest_plasma_frequency_eV": 0.75, "highest_plasma_frequency_eV": 0.8, "resistivity_times_mean_free_path_along_best_axis_1e-16_ohm_m2": 162, "resistivity_times_mean_free_path_along_worst_axis_1e-16_ohm_m2": 191}, "ground_state": {"method": "r²SCAN", "program": "dft", "energy_above_hull_meV_per_atom": 33, "magnetic_order": "none"}, "notes_on_the_results": {"notes": ["The plasma frequency is 0.80 eV in the ab plane and 0.75 along c, with a root mean square of 0.78. On their own k-mesh, these sums have 0.19 states per eV and atom at the Fermi level.", "The resistivity times λ is 191 × 10⁻¹⁶ Ω m² in the ab plane and 162 along c, with a harmonic mean of 180.", "In this method it has few carriers, whose number rests on a slight overlap of the bands, so these figures are only rough."]}, "run_times": {"this_property": ["r²SCAN single point with band energies, 7 runs (16 atoms, 5×5×5 k-mesh): from 8 s (bands at 27 k-points) to 25 s (bands at 320 k-points) on 16 vCPUs (AMD EPYC), summing to 2.1 min.", "BoltzTraP2, band interpolation and Boltzmann transport, 4 runs (16 atoms, 6 bands): from 2 s (27 irreducible k-points) to 3 s (330 irreducible k-points) on 4 vCPUs (Intel Xeon), summing to 9 s.", "Together these used 34 vCPU-minutes."]}}